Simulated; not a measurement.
{"formula": "Ba2BiTaO6", "space_group": "C2/m", "property": "vacancy", "of": {"defect": "O vacancy", "charge": 0}, "method": {"name": "r²SCAN supercell, relaxed in a fixed cell", "program": "dft", "known_error": "In 25 pure metals the vacancy's energy was 0.3 eV from the measured one on average and up to 1.1 eV off, and O's in twelve oxides 0.8 eV and up to 1.9; no alloy or metallic compound was checked, and of magnetic compounds only two oxides, whose O vacancies were 0.3 and 0.9 eV too high."}, "notes": ["Only the neutral defect was calculated, though in a crystal with a gap a charged one may cost less.", "An element's sites are numbered in the order in which the structure lists them.", "The values leave out spin–orbit coupling.", "The remaining notes are on the crystal's structure and ground state.", "With spin–orbit coupling a gap in r²SCAN is usually too narrow, so it needn't be nearer the real one than the gap without."], "caution": "Some of these results are doubtful; see the notes after them.", "structure": {"cell": {"a": 10.462, "b": 6.046, "c": 6.11, "beta": 125.29}, "sites": [["Ba", "4i", 0.2488, 0, 0.7442], ["Bi", "2a", 0, 0, 0], ["Ta", "2d", 0, 0.5, 0.5], ["O", "4i", 0.2712, 0, 0.2073], ["O", "8j", 0.0347, 0.2678, 0.3073]], "relaxed_in": "r²SCAN", "starting_structure": "a calculated one from the Materials Project"}, "values": {"formation_energy_with_its_atom_put_in_its_element_eV": null, "element_as": null, "change_of_net_moment_muB": null}, "ground_state": {"method": "r²SCAN", "program": "dft", "energy_above_hull_meV_per_atom": 10, "magnetic_order": "none"}, "notes_on_the_results": {"notes": ["Its energy isn't settled. Of the 27 atoms over 5.1 Å away, it moves 2 by more than the 0.5 Å that is allowed. The largest such move is O's 1.11 Å, so the supercell may be too small for it, or the crystal unstable. In a supercell of 60 atoms that repeats every 10.5 Å, the calculation gave 4.48 eV for the vacancy on O2, against O₂ molecules. A lone vacancy's energy in this crystal may be very different, so nothing here counts as a value. A learned potential (PET-OMat) gave DFT its first guess.", "The remaining notes are on the crystal's structure and ground state.", "Without spin–orbit coupling, a wide gap in r²SCAN of an oxide of Bi is typically within about 10% of the measured edge of absorption."]}, "run_times": {"this_property": ["The learned potential PET-OMat, relaxations of a supercell with a vacancy (59 atoms, 2 defect positions): 55 s on 16 vCPUs (AMD EPYC).", "r²SCAN relaxation in a fixed cell, 5 runs (6 k-points): from 29 s (59 atoms, 10 steps) to 58 s (59 atoms, 15 steps) on 16 vCPUs (AMD EPYC), summing to 3.3 min.", "r²SCAN single point, 12 runs: from 16 s (59 atoms, 6 k-points) to 51 s (60 atoms, 3×3×3 k-mesh) on 16 vCPUs (AMD EPYC), summing to 5.7 min.", "r²SCAN single point, 3 runs: from 8 s (10 atoms, 36 k-points) to 44 s (59 atoms, 6 k-points) on 4 vCPUs (AMD EPYC), summing to 66 s.", "Together these used 2.7 vCPU-hours.", "Its runs, timed or not, include those on the perfect crystal, but not any shared ones behind its element's energy."]}}